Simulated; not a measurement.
{"formula": "Zn3CoAl8O16", "space_group": "P-4m2", "property": "infrared spectrum", "method": {"name": "r²SCAN+U (U = 2.3 eV on Co), from the harmonic vibrations at Γ and the Born charges, with those charges from Berry phases, and with the electronic permittivity in HSE06", "program": "dft", "known_error": "In our tests of r²SCAN on 200 measured infrared and Raman lines of 41 crystals, half of the frequencies were within 1.6% and nine in ten within 7%, soft ones worst, but no intensity was compared with a measurement; none of those tests was on a magnet."}, "notes": ["In our tests HSE06's electronic permittivity was 5% below the measured one in MnO, and 7 to 25% below PBEsol+U's in four oxides.", "By symmetry, the optical modes are 13A1 + 6B1, seen in Raman spectra alone; 14B2 + 21E, seen in both Raman and infrared spectra; and 6A2, seen in neither.", "Only a few kinds of bond are examined in naming a mode's motion, so it may also stretch others.", "The lines are at their harmonic, transverse frequencies. Stability away from Γ wasn't calculated. Intensities are areas, averaged over directions and for a mole of the formula as it's written. A relative one has the largest as 100, and is null where symmetry forbids the line. Brackets give the direction of the field that is absorbed. Only the main shares of the kinetic energy are given.", "The remaining notes are on the crystal's structure and ground state.", "In our tests on oxides, the gap in r²SCAN with a U missed measured ones by 0.5 eV on average, and was about as often too wide as too narrow.", "r²SCAN+U can choose the wrong magnetic order, or give one to a crystal that really has none."], "values": {"infrared_active_lines": 35, "strongest_line_cm-1": 482, "its_intensity_km_per_mol": 8068, "total_intensity_km_per_mol": 20001, "highest_polar_longitudinal_frequency_cm-1": 835, "lines": [{"frequency_cm-1": 157, "symmetry": "E (⊥ c)", "relative_intensity": 0, "raman_active": true, "kinetic_energy": "Zn 70%"}, {"frequency_cm-1": 165, "symmetry": "E (⊥ c)", "relative_intensity": 0, "raman_active": true, "kinetic_energy": "Zn 49%, Co 19%, O 16%"}, {"frequency_cm-1": 194, "symmetry": "B2 (∥ c)", "relative_intensity": 0, "raman_active": true, "kinetic_energy": "Zn 93%"}, {"frequency_cm-1": 195, "symmetry": "A1", "relative_intensity": null, "raman_active": true, "kinetic_energy": "Zn 96%"}, {"frequency_cm-1": 196, "symmetry": "E (⊥ c)", "relative_intensity": 0, "raman_active": true, "kinetic_energy": "Zn 71%, Co 20%"}, {"frequency_cm-1": 206, "symmetry": "B2 (∥ c)", "relative_intensity": 0, "raman_active": true, "kinetic_energy": "Zn 52%, Co 36%"}, {"frequency_cm-1": 223, "symmetry": "E (⊥ c)", "relative_intensity": 4, "raman_active": true, "kinetic_energy": "Zn 40%, Al 27%, O 24%"}, {"frequency_cm-1": 228, "symmetry": "B2 (∥ c)", "relative_intensity": 2, "raman_active": true, "kinetic_energy": "Co 47%, O 19%, Al 19%"}, {"frequency_cm-1": 233, "symmetry": "E (⊥ c)", "relative_intensity": 0, "raman_active": true, "kinetic_energy": "Al 39%, O 26%, Co 22%"}, {"frequency_cm-1": 257, "symmetry": "A2", "relative_intensity": null, "raman_active": false, "kinetic_energy": "Al 80%, O 20%"}, {"frequency_cm-1": 257, "symmetry": "E (⊥ c)", "relative_intensity": 0, "raman_active": true, "kinetic_energy": "Al 80%, O 20%"}, {"frequency_cm-1": 315, "symmetry": "B1", "relative_intensity": null, "raman_active": true, "kinetic_energy": "Al 60%, O 40%"}, {"frequency_cm-1": 320, "symmetry": "A2", "relative_intensity": null, "raman_active": false, "kinetic_energy": "Al 62%, O 38%"}, {"frequency_cm-1": 339, "symmetry": "A1", "relative_intensity": null, "raman_active": true, "kinetic_energy": "Al 61%, O 39%"}, {"frequency_cm-1": 340, "symmetry": "B2 (∥ c)", "relative_intensity": 0, "raman_active": true, "kinetic_energy": "Al 61%, O 39%"}, {"frequency_cm-1": 359, "symmetry": "A2", "relative_intensity": null, "raman_active": false, "kinetic_energy": "O 100%"}, {"frequency_cm-1": 359, "symmetry": "E (⊥ c)", "relative_intensity": 0, "raman_active": true, "kinetic_energy": "O 100%"}, {"frequency_cm-1": 362, "symmetry": "E (⊥ c)", "relative_intensity": 0, "raman_active": true, "kinetic_energy": "O 46%, Al 34%"}, {"frequency_cm-1": 383, "symmetry": "E (⊥ c)", "relative_intensity": 0, "raman_active": true, "kinetic_energy": "O 56%, Al 44%"}, {"frequency_cm-1": 396, "symmetry": "B1", "relative_intensity": null, "raman_active": true, "kinetic_energy": "Al 98%"}, {"frequency_cm-1": 396, "symmetry": "A1", "relative_intensity": null, "raman_active": true, "kinetic_energy": "Al 99%"}, {"frequency_cm-1": 402, "symmetry": "A2", "relative_intensity": null, "raman_active": false, "kinetic_energy": "O 64%, Al 36%", "motion": "stretches Al–O"}, {"frequency_cm-1": 404, "symmetry": "B1", "relative_intensity": null, "raman_active": true, "kinetic_energy": "O 61%, Al 39%", "motion": "stretches Al–O"}, {"frequency_cm-1": 420, "symmetry": "A1", "relative_intensity": null, "raman_active": true, "kinetic_energy": "O 100%"}, {"frequency_cm-1": 420, "symmetry": "B1", "relative_intensity": null, "raman_active": true, "kinetic_energy": "O 100%"}, {"frequency_cm-1": 436, "symmetry": "E (⊥ c)", "relative_intensity": 0, "raman_active": true, "kinetic_energy": "O 56%, Al 43%", "motion": "stretches Al–O"}, {"frequency_cm-1": 448, "symmetry": "E (⊥ c)", "relative_intensity": 0, "raman_active": true, "kinetic_energy": "O 82%, Al 18%", "motion": "stretches Al–O"}, {"frequency_cm-1": 468, "symmetry": "A2", "relative_intensity": null, "raman_active": false, "kinetic_energy": "O 80%, Al 20%", "motion": "stretches Al–O"}, {"frequency_cm-1": 468, "symmetry": "E (⊥ c)", "relative_intensity": 0, "raman_active": true, "kinetic_energy": "O 79%, Al 21%", "motion": "stretches Al–O"}, {"frequency_cm-1": 482, "symmetry": "B2 (∥ c)", "relative_intensity": 50, "raman_active": true, "kinetic_energy": "Al 60%, O 37%", "motion": "stretches Al–O"}, {"frequency_cm-1": 482, "symmetry": "E (⊥ c)", "relative_intensity": 100, "raman_active": true, "kinetic_energy": "Al 60%, O 37%", "motion": "stretches Al–O"}, {"frequency_cm-1": 499, "symmetry": "E (⊥ c)", "relative_intensity": 0, "raman_active": true, "kinetic_energy": "O 54%, Al 44%", "motion": "stretches Al–O"}, {"frequency_cm-1": 503, "symmetry": "A1", "relative_intensity": null, "raman_active": true, "kinetic_energy": "O 51%, Al 49%", "motion": "stretches Al–O"}, {"frequency_cm-1": 504, "symmetry": "B2 (∥ c)", "relative_intensity": 0, "raman_active": true, "kinetic_energy": "O 53%, Al 47%", "motion": "stretches Al–O"}, {"frequency_cm-1": 509, "symmetry": "E (⊥ c)", "relative_intensity": 3, "raman_active": true, "kinetic_energy": "O 93%"}, {"frequency_cm-1": 509, "symmetry": "B2 (∥ c)", "relative_intensity": 2, "raman_active": true, "kinetic_energy": "O 91%"}, {"frequency_cm-1": 539, "symmetry": "A1", "relative_intensity": null, "raman_active": true, "kinetic_energy": "O 73%, Al 27%"}, {"frequency_cm-1": 539, "symmetry": "B2 (∥ c)", "relative_intensity": 0, "raman_active": true, "kinetic_energy": "O 75%, Al 25%"}, {"frequency_cm-1": 547, "symmetry": "B1", "relative_intensity": null, "raman_active": true, "kinetic_energy": "O 98%", "motion": "stretches Al–O"}, {"frequency_cm-1": 549, "symmetry": "A2", "relative_intensity": null, "raman_active": false, "kinetic_energy": "O 98%", "motion": "stretches Al–O"}, {"frequency_cm-1": 550, "symmetry": "E (⊥ c)", "relative_intensity": 23, "raman_active": true, "kinetic_energy": "O 49%, Al 45%"}, {"frequency_cm-1": 550, "symmetry": "B2 (∥ c)", "relative_intensity": 12, "raman_active": true, "kinetic_energy": "O 49%, Al 45%"}, {"frequency_cm-1": 602, "symmetry": "A1", "relative_intensity": null, "raman_active": true, "kinetic_energy": "O 100%", "motion": "stretches Al–O"}, {"frequency_cm-1": 602, "symmetry": "B1", "relative_intensity": null, "raman_active": true, "kinetic_energy": "O 100%", "motion": "stretches Al–O"}, {"frequency_cm-1": 616, "symmetry": "E (⊥ c)", "relative_intensity": 0, "raman_active": true, "kinetic_energy": "O 91%", "motion": "stretches Al–O and Zn–O"}, {"frequency_cm-1": 621, "symmetry": "E (⊥ c)", "relative_intensity": 0, "raman_active": true, "kinetic_energy": "O 87%", "motion": "stretches Al–O"}, {"frequency_cm-1": 637, "symmetry": "E (⊥ c)", "relative_intensity": 0, "raman_active": true, "kinetic_energy": "O 74%, Al 25%", "motion": "stretches Al–O"}, {"frequency_cm-1": 652, "symmetry": "B2 (∥ c)", "relative_intensity": 15, "raman_active": true, "kinetic_energy": "O 58%, Al 41%", "motion": "stretches Al–O"}, {"frequency_cm-1": 653, "symmetry": "E (⊥ c)", "relative_intensity": 32, "raman_active": true, "kinetic_energy": "O 59%, Al 41%", "motion": "stretches Al–O"}, {"frequency_cm-1": 657, "symmetry": "B2 (∥ c)", "relative_intensity": 2, "raman_active": true, "kinetic_energy": "O 63%, Al 37%", "motion": "stretches Al–O"}, {"frequency_cm-1": 659, "symmetry": "B2 (∥ c)", "relative_intensity": 0, "raman_active": true, "kinetic_energy": "O 96%"}, {"frequency_cm-1": 659, "symmetry": "E (⊥ c)", "relative_intensity": 0, "raman_active": true, "kinetic_energy": "O 98%"}, {"frequency_cm-1": 659, "symmetry": "A1", "relative_intensity": null, "raman_active": true, "kinetic_energy": "O 60%, Al 40%", "motion": "stretches Al–O"}, {"frequency_cm-1": 669, "symmetry": "A1", "relative_intensity": null, "raman_active": true, "kinetic_energy": "Al 99%", "motion": "stretches Al–O"}, {"frequency_cm-1": 715, "symmetry": "B2 (∥ c)", "relative_intensity": 0, "raman_active": true, "kinetic_energy": "O 82%, Al 18%", "motion": "stretches Al–O and Zn–O"}, {"frequency_cm-1": 720, "symmetry": "A1", "relative_intensity": null, "raman_active": true, "kinetic_energy": "O 83%, Al 17%", "motion": "stretches Al–O"}, {"frequency_cm-1": 769, "symmetry": "A1", "relative_intensity": null, "raman_active": true, "kinetic_energy": "O 100%", "motion": "stretches Zn–O and Al–O"}, {"frequency_cm-1": 772, "symmetry": "A1", "relative_intensity": null, "raman_active": true, "kinetic_energy": "O 91%", "motion": "stretches Zn–O"}, {"frequency_cm-1": 781, "symmetry": "B2 (∥ c)", "relative_intensity": 0, "raman_active": true, "kinetic_energy": "O 91%"}, {"frequency_cm-1": 783, "symmetry": "A1", "relative_intensity": null, "raman_active": true, "kinetic_energy": "O 100%"}]}, "structure": {"cell": {"a": 5.718, "c": 8.086}, "sites": [["Zn", "1a", 0, 0, 0], ["Zn", "2g", 0, 0.5, 0.2498], ["Co", "1c", 0.5, 0.5, 0.5], ["Al", "4j", 0.25, 0, 0.3746], ["Al", "4k", 0.2497, 0.5, 0.8753], ["O", "4j", 0.2218, 0, 0.6108], ["O", "4j", 0.2781, 0, 0.1386], ["O", "4k", 0.2206, 0.5, 0.6402], ["O", "4k", 0.2784, 0.5, 0.1109]], "relaxed_in": "r²SCAN+U (U = 2.3 eV on Co)", "starting_structure": "a calculated one from the Alexandria database"}, "ground_state": {"method": "r²SCAN+U", "program": "dft", "energy_above_hull_meV_per_atom": 0, "magnetic_order": "antiferromagnetic"}, "notes_on_the_results": {"notes": ["The Born charges, as means over directions and each element's atoms, are 2.08 for Zn, 2.09 for Co, 2.94 for Al and −1.99 for O."]}, "run_times": {"this_property": ["r²SCAN+U finite-difference Γ-point phonons with their ground state (56 atoms, 16 k-points, spin-polarised): 11 min on 16 vCPUs (AMD EPYC).", "r²SCAN+U single point with Berry-phase polarisation, 32 runs (56 atoms, 3×3×3 k-mesh, spin-polarised): 16 to 52 s each on 16 vCPUs, summing to 19 min.", "HSE06 single point (56 atoms, 9 k-points, spin-polarised): 4.5 min on 16 vCPUs (AMD EPYC).", "HSE06 DFPT permittivity and Born charges with their ground state (56 atoms, 9 k-points, further k-points of its own for the field's response, spin-polarised): 5.0 min on 32 vCPUs (AMD EPYC).", "Together these used 12 vCPU-hours."]}}